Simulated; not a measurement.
{"formula": "Ca10(AsO4)6(CO3)", "space_group": "P1", "property": "relaxed structure and formation energy", "method": {"name": "r²SCAN", "program": "dft", "known_error": "On oxides and halides in our tests, it missed measured formation enthalpies by 0.07 eV per atom and volumes by 1% on average. Its competing phases and elements may have used any of our builds. Put on one zero, their energies agreed within 0.13 meV per atom in nine of ten, but about one magnetic run in fifty ended in another state."}, "notes": ["The hull is built from a list of measured and predicted phases of these elements, in the same method. Most of those were relaxed by a learned potential and then loosely by DFT, which in a few left the potential's cell as it was.", "A label such as Ca1 counts that element's sites, in the structure's order.", "Our list of phases has no other structure of this formula, so none was compared.", "The gap in r²SCAN is typically 20 to 30% too narrow, by our tests."], "structure": {"cell": {"a": 6.97, "b": 9.68, "c": 9.926, "alpha": 60.51, "beta": 88.68, "gamma": 88.43}, "sites": [["Ca", "1a", 0, 0, 0], ["Ca", "1a", -0.0003, 0.4894, 0.2498], ["Ca", "1a", 0.0011, 0.7183, 0.532], ["Ca", "1a", 0.2585, 0.3947, 0.9103], ["Ca", "1a", 0.2643, 0.0727, 0.6054], ["Ca", "1a", 0.5141, 0.9684, 0.2826], ["Ca", "1a", 0.5137, 0.4652, 0.5316], ["Ca", "1a", 0.5168, 0.7456, -0.0017], ["Ca", "1a", 0.7516, 0.0711, 0.5717], ["Ca", "1a", 0.7679, 0.4016, 0.9448], ["C", "1a", 0.2619, 0.735, 0.2555], ["As", "1a", 0.0008, 0.3273, 0.6361], ["As", "1a", 0.013, 0.0964, 0.2895], ["As", "1a", 0.0181, 0.7498, 0.8653], ["As", "1a", 0.4993, 0.3643, 0.2288], ["As", "1a", 0.5108, 0.129, 0.8862], ["As", "1a", 0.5073, 0.7086, 0.6595], ["O", "1a", 0.0331, 0.203, 0.3826], ["O", "1a", 0.0279, 0.55, 0.9459], ["O", "1a", 0.1038, 0.6741, 0.3283], ["O", "1a", 0.1914, 0.9601, 0.3456], ["O", "1a", 0.2224, 0.3405, 0.5601], ["O", "1a", 0.2347, 0.8304, 0.8416], ["O", "1a", 0.2602, 0.8284, 0.1101], ["O", "1a", 0.281, 0.1441, 0.9319], ["O", "1a", 0.303, 0.6203, 0.6541], ["O", "1a", 0.3226, 0.5023, 0.1729], ["O", "1a", 0.4245, 0.7048, 0.3247], ["O", "1a", 0.4912, 0.9085, 0.568], ["O", "1a", 0.4823, 0.2591, 0.1334], ["O", "1a", 0.5083, 0.246, 0.422], ["O", "1a", 0.5294, 0.049, 0.7682], ["O", "1a", 0.561, 0.6209, 0.8501], ["O", "1a", 0.5793, 0.3214, 0.7991], ["O", "1a", 0.6505, 0.0174, 0.042], ["O", "1a", 0.6756, 0.6589, 0.5651], ["O", "1a", 0.7033, 0.4688, 0.1602], ["O", "1a", 0.8121, 0.9896, 0.3634], ["O", "1a", 0.8361, 0.4062, 0.4932], ["O", "1a", 0.8745, 0.7841, 0.9865], ["O", "1a", 0.93, 0.8371, 0.6832], ["O", "1a", 0.9607, 0.128, 0.7325], ["O", "1a", 0.998, 0.2071, 0.0952], ["O", "1a", 0.9901, 0.4143, 0.7476]], "relaxed_in": "r²SCAN", "before_relaxation": {"source": "a guess, made by putting other elements into another crystal's structure, and relaxing or resizing it with learned potentials", "space_group": "P1", "cell": {"a": 7.019, "b": 9.675, "c": 9.905, "alpha": 61.62, "beta": 89.6, "gamma": 89.07}, "sites": [["Ca", "1a", 0, 0, 0], ["Ca", "1a", 0.0005, 0.4739, 0.2657], ["Ca", "1a", 0.0003, 0.7103, 0.5385], ["Ca", "1a", 0.2589, 0.3937, 0.9176], ["Ca", "1a", 0.2605, 0.0635, 0.6062], ["Ca", "1a", 0.5101, 0.9682, 0.2785], ["Ca", "1a", 0.5137, 0.4569, 0.5381], ["Ca", "1a", 0.5147, 0.7417, 0.0092], ["Ca", "1a", 0.7472, 0.0622, 0.5807], ["Ca", "1a", 0.7682, 0.4017, 0.9444], ["C", "1a", 0.2654, 0.7286, 0.2649], ["As", "1a", 0.0022, 0.3211, 0.6424], ["As", "1a", 0.0058, 0.088, 0.2961], ["As", "1a", 0.016, 0.7486, 0.8683], ["As", "1a", 0.5027, 0.3603, 0.2328], ["As", "1a", 0.5061, 0.1277, 0.8869], ["As", "1a", 0.509, 0.7012, 0.6683], ["O", "1a", 0.0079, 0.1944, 0.3926], ["O", "1a", 0.0245, 0.5506, 0.9448], ["O", "1a", 0.113, 0.6625, 0.3388], ["O", "1a", 0.1969, 0.966, 0.3568], ["O", "1a", 0.2202, 0.3313, 0.5645], ["O", "1a", 0.2323, 0.8286, 0.8516], ["O", "1a", 0.2574, 0.8301, 0.124], ["O", "1a", 0.2795, 0.1443, 0.9341], ["O", "1a", 0.3043, 0.6146, 0.6587], ["O", "1a", 0.3159, 0.4872, 0.1779], ["O", "1a", 0.4312, 0.696, 0.3292], ["O", "1a", 0.4956, 0.8999, 0.5759], ["O", "1a", 0.4968, 0.2566, 0.1331], ["O", "1a", 0.5103, 0.24, 0.4245], ["O", "1a", 0.5207, 0.0524, 0.7637], ["O", "1a", 0.5585, 0.6182, 0.8591], ["O", "1a", 0.5796, 0.3172, 0.8038], ["O", "1a", 0.6437, 0.0105, 0.0413], ["O", "1a", 0.6796, 0.6431, 0.584], ["O", "1a", 0.6987, 0.4742, 0.1691], ["O", "1a", 0.8148, 0.9691, 0.3633], ["O", "1a", 0.8372, 0.4044, 0.5003], ["O", "1a", 0.8691, 0.7876, 0.9831], ["O", "1a", 0.9358, 0.836, 0.6836], ["O", "1a", 0.9568, 0.1244, 0.736], ["O", "1a", 0.9933, 0.2007, 0.1032], ["O", "1a", 0.9956, 0.4075, 0.7557]]}}, "values": {"formation_energy_eV_per_atom": -2.505, "energy_above_hull_meV_per_atom": 0, "cohesive_energy_eV_per_atom": 5.29, "band_gap_eV": 4.43, "gap_is_direct": true, "least_direct_gap_eV": 4.43, "density_g_per_cm3": 3.69, "volume_Å3_per_atom": 13.24, "magnetic_order": "none", "dimensions_of_bonding": 3, "is_polar": true, "nearest_neighbours_Å": {"C–O": 1.27, "As–O": 1.68, "Ca–O": 2.29}, "neighbours": {"Ca1 and Ca6": "6 O at 2.29 to 2.60 Å [1 more O at 3.13 to 3.18 Å]", "Ca2": "7 O (5 at 2.32 to 2.42 and 2 at 2.78 to 2.89 Å) [1 more O at 3.11 Å]", "Ca3": "7 O at 2.33 to 2.65 Å [distorted CaO₇ pentagonal bipyramid]", "Ca4": "8 O at 2.31 to 2.92 Å [1 more O at 3.29 Å]", "Ca5 and Ca9": "8 O (7 at 2.31 to 2.61 and 1 at 3.01 to 3.12 Å) [more O from 3.31 Å]", "Ca7": "7 O (5 at 2.30 to 2.38 and 2 at 2.74 to 2.82 Å)", "Ca8": "9 O (7 at 2.33 to 2.69 and 2 at 3.04 to 3.12 Å)", "Ca10": "7 O at 2.32 to 2.61 Å", "C": "3 O (1 at 1.27 and 2 at 1.29 Å)", "As1, As2, As3, As4, As5 and As6": "4 O at 1.68 to 1.71 Å [AsO₄ tetrahedron, angles 102 to 115°]", "O1, O12, O13, O15, O20, O25, O26 and O27": "1 As at 1.69 to 1.71 Å and 3 Ca at 2.32 to 2.69 Å", "O2, O9, O14, O16, O17, O22 and O23": "1 As at 1.68 to 1.70 Å and 3 Ca (2 at 2.31 to 2.52 and 1 at 2.70 to 3.01 Å)", "O3 and O7": "1 C at 1.27 to 1.29 Å and 2 Ca at 2.32 to 2.41 Å", "O4, O5, O6, O8, O10 and O19": "1 As at 1.68 to 1.69 Å and 2 Ca at 2.31 to 2.54 Å", "O11": "1 C at 1.29 Å and 3 Ca (1 at 2.30, 1 at 2.47 and 1 at 3.12 Å)", "O18 and O24": "1 As at 1.70 Å and 3 Ca (2 at 2.31 to 2.48 and 1 at 3.04 to 3.12 Å)", "O21": "1 As at 1.69 Å and 3 Ca (1 at 2.29, 1 at 2.57 and 1 at 2.65 Å)"}, "shortest_distances_of_other_pairs_Å": {"Ca–C": 3.02, "Ca–As": 3.16, "Ca–Ca": 3.41}, "lowest_mixture_of_other_formulas": [{"formula": "Ca3(AsO4)2", "space_group": "R3", "share_of_atoms": 0.886, "formation_energy_eV_per_atom": -2.496, "structure_is_from": "the Materials Project"}, {"formula": "CaCO3", "space_group": "R-3c", "share_of_atoms": 0.114, "formation_energy_eV_per_atom": -2.433, "structure_is_from": "the Materials Project"}], "energy_above_that_mixture_meV_per_atom": -16}, "notes_on_the_results": {"notes": ["DFT reaches this structure both by itself and after a learned potential has taken the relaxation's first steps. No distortion of lower symmetry was looked for, except any that an order of spins or orbitals brings, so the crystal may be unstable against one.", "Through its 6 to 9 O, each Ca shares faces with 0 to 2 Ca, edges with 2 to 5 Ca, 0 to 1 C and 0 to 2 As, and corners with 2 to 7 Ca, 0 to 1 C and 3 to 5 As. Through its 3 O, C shares an edge with 1 Ca, and corners with 5 Ca. Through its 4 O, each As shares edges with 2 Ca, and corners with 7 Ca.", "The formation energy is relative to fcc Ca, graphite, black As (not its usual form) and O₂ molecules.", "The relaxed crystal is itself among the listed phases, one built by analogy with a form of Ca₁₀CP₆O₂₇.", "No moments survive from a start with parallel spins.", "The band gap is direct, at Γ. The valence bands are as high at the zone-boundary point k = (0, 0.5, 0.5), to within 0.01 eV. Here k is in the reciprocal axes of the conventional cell."]}, "run_times": {"relaxation_and_ground_state": ["The learned potential PET-MAD, first guess at the structure, which DFT may not use (44 atoms): 26 s on 4 vCPUs (AMD EPYC).", "r²SCAN single point, 3 runs (44 atoms): from 39 s (24 k-points, spin-polarised) to 52 s (72 k-points) on 16 vCPUs (AMD EPYC), summing to 2.2 min.", "r²SCAN relaxation, 2 runs (44 atoms, 6 steps): 24 s (12 k-points) and 41 s (24 k-points) on 16 vCPUs (AMD EPYC).", "r²SCAN single point with band energies, 2 runs (44 atoms, 24 k-points): 28 s (bands at 15 k-points) and 74 s (bands at 76 k-points) on 16 vCPUs (AMD EPYC).", "Together these used 82 vCPU-minutes."]}}